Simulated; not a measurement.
{"series": "Permittivity and gap: anatase TiO₂ with 4 In for Ti and 4 M for Ti in 8 formula units, in the lowest arrangement found, stress-free", "what_changes": "M", "about": "These values are gathered from the members' own records, and the series may have further members that aren't given here. A pair of members is compared in the methods that have both. The methods disagree on it if two put it in opposite orders, each by more than any stated margin, and it's otherwise too close to tell if one is within that margin. Signs are counted likewise. A percentage is null where the mean size is within the margin. Agreement between methods doesn't show that they're right.", "quantities": [{"quantity": "1000 over the mean static permittivity", "methods_and_checks": ["DFT in VASP at 0 K, in small ordered cells, from structures that the learned potential PET-MAD proposed. Each functional has its own relaxations. A ferroelectric cell's permittivity is that of one frozen domain. So a dopant or strain that makes it more polar can lower it here, and yet raise it at room temperature, by bringing the Curie point nearer. No such permittivity has a check against measurements. Of the checks against measurements that bear on such cells, r²SCAN+rVV10 passed 1 and missed 3, as the members' records say. It missed the check of changes with doping and alloying. A doped cell is one arrangement in one shape of cell, either of which can decide the sign of a change."], "members": [{"member": "Sb", "note": "As the cell repeats, its added Sb and In atoms form an endless network of sites under 4 Å apart.", "r²SCAN+rVV10": 99.6, "PBEsol": 93.2, "LDA": 98.4}, {"member": "Ta", "note": "As the cell repeats, its added In and Ta atoms form an endless network of sites under 4 Å apart.", "r²SCAN+rVV10": 83.9, "PBEsol": 81.7, "LDA": 85.5}], "agreement": {"margin": 0.8, "all methods": {"on_each_member's_sign": {"agree": 2, "disagree": 0}, "on_each_pair's_order": {"agree": 1, "disagree": 0}}, "PBEsol against r²SCAN+rVV10": {"on_each_member's_sign": {"agree": 2, "disagree": 0}, "on_each_pair's_order": {"agree": 1, "disagree": 0}, "mean_difference": -4.3, "mean_absolute_difference_as_percent_of_the_mean_size": 4.7, "mean_absolute_difference_in_changes_between_members_as_percent_of_their_mean_size": 26.8}, "LDA against r²SCAN+rVV10": {"on_each_member's_sign": {"agree": 2, "disagree": 0}, "on_each_pair's_order": {"agree": 1, "disagree": 0}, "mean_difference": 0.2, "mean_absolute_difference_as_percent_of_the_mean_size": 1.5, "mean_absolute_difference_in_changes_between_members_as_percent_of_their_mean_size": 17.8}}}, {"quantity": "the permittivity between fields of ±1 MV/cm along the most polarisable axis", "methods_and_checks": ["DFT in VASP at 0 K, in small ordered cells, from structures that the learned potential PET-MAD proposed. Each functional has its own relaxations. Of the checks against measurements that bear on such cells, r²SCAN+rVV10 passed none and missed 1, as the members' records say. A doped cell is one arrangement in one shape of cell, either of which can decide the sign of a change."], "members": [{"member": "Sb", "note": "As the cell repeats, its added Sb and In atoms form an endless network of sites under 4 Å apart.", "r²SCAN+rVV10": 10.3, "PBEsol": 11.3, "LDA": 10.6}, {"member": "Ta", "note": "As the cell repeats, its added In and Ta atoms form an endless network of sites under 4 Å apart.", "r²SCAN+rVV10": 12.2, "PBEsol": 12.7, "LDA": 12.1}], "agreement": {"margin": 0.4, "all methods": {"on_each_member's_sign": {"agree": 2, "disagree": 0}, "on_each_pair's_order": {"agree": 1, "disagree": 0}}, "PBEsol against r²SCAN+rVV10": {"on_each_member's_sign": {"agree": 2, "disagree": 0}, "on_each_pair's_order": {"agree": 1, "disagree": 0}, "mean_difference": 0.75, "mean_absolute_difference_as_percent_of_the_mean_size": 6.7, "mean_absolute_difference_in_changes_between_members_as_percent_of_their_mean_size": 26.3}, "LDA against r²SCAN+rVV10": {"on_each_member's_sign": {"agree": 2, "disagree": 0}, "on_each_pair's_order": {"agree": 1, "disagree": 0}, "mean_difference": 0.1, "mean_absolute_difference_as_percent_of_the_mean_size": 1.8, "mean_absolute_difference_in_changes_between_members_as_percent_of_their_mean_size": 21.1}}}, {"quantity": "the gap, in eV", "methods_and_checks": ["DFT in VASP at 0 K, in small ordered cells, from structures that the learned potential PET-MAD proposed. Each functional has its own relaxations, but for the hybrids and any G₀W₀, which are on the r²SCAN+rVV10 structures. Of the checks against measurements that bear on such cells, HSE06 passed 1 and missed none, as the members' records say. A doped cell is one arrangement in one shape of cell, either of which can decide the sign of a change."], "members": [{"member": "Sb", "note": "As the cell repeats, its added Sb and In atoms form an endless network of sites under 4 Å apart.", "r²SCAN+rVV10": 1.83, "PBEsol": 1.09, "LDA": 1.32, "HSE06": 2.98, "dielectric-dependent hybrid": 3.58}, {"member": "Ta", "note": "As the cell repeats, its added In and Ta atoms form an endless network of sites under 4 Å apart.", "r²SCAN+rVV10": 4.24, "PBEsol": 3.63, "LDA": 3.67, "HSE06": 5.32, "dielectric-dependent hybrid": 5.87}], "agreement": {"margin": 0.02, "all methods": {"on_each_member's_sign": {"agree": 2, "disagree": 0}, "on_each_pair's_order": {"agree": 1, "disagree": 0}}, "PBEsol against r²SCAN+rVV10": {"on_each_member's_sign": {"agree": 2, "disagree": 0}, "on_each_pair's_order": {"agree": 1, "disagree": 0}, "mean_difference": -0.675, "mean_absolute_difference_as_percent_of_the_mean_size": 22.2, "mean_absolute_difference_in_changes_between_members_as_percent_of_their_mean_size": 5.4}, "LDA against r²SCAN+rVV10": {"on_each_member's_sign": {"agree": 2, "disagree": 0}, "on_each_pair's_order": {"agree": 1, "disagree": 0}, "mean_difference": -0.54, "mean_absolute_difference_as_percent_of_the_mean_size": 17.8, "mean_absolute_difference_in_changes_between_members_as_percent_of_their_mean_size": 2.5}, "HSE06 against r²SCAN+rVV10": {"on_each_member's_sign": {"agree": 2, "disagree": 0}, "on_each_pair's_order": {"agree": 1, "disagree": 0}, "mean_difference": 1.11, "mean_absolute_difference_as_percent_of_the_mean_size": 36.7, "mean_absolute_difference_in_changes_between_members_as_percent_of_their_mean_size": 2.9}, "dielectric-dependent hybrid against r²SCAN+rVV10": {"on_each_member's_sign": {"agree": 2, "disagree": 0}, "on_each_pair's_order": {"agree": 1, "disagree": 0}, "mean_difference": 1.69, "mean_absolute_difference_as_percent_of_the_mean_size": 55.7, "mean_absolute_difference_in_changes_between_members_as_percent_of_their_mean_size": 5.0}}}]}